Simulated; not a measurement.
{"material": "amorphous Ga₀.₉La₀.₁O₁.₀₉N₀.₂₇ on 4H-SiC", "family": "amorphous insulators on GaN and silicon carbide", "design": {"channel": "4H-SiC", "host": "Ga", "guest": "La", "share": 0.1, "nitrogen": 0.2}, "what": "one cell of amorphous Ga₀.₉La₀.₁O₁.₀₉N₀.₂₇", "formula": "Ga47La5N14O57", "method": "Quenched from the melt with the learned potential PET-MAD, which also gave the vibrations, and relaxed with its cell in r²SCAN (our DFT code). The gap with vibrations is from one snapshot, so its difference from the gap at rest is noisy. A gap is at Γ. It passes over one filled level for every 20 anions, and up to as many empty ones that are spread over fewer than ten atoms. The optical permittivity is from r²SCAN in VASP.", "check_against_measurements": {"summary": "Barriers for holes were compared with 18 photoemission values from three groups, mostly of simple oxides on GaN. A change of insulator within one group's values was 0.63 eV off, against 1.03 eV for predicting no change, but among the metal oxides alone it was hardly better than predicting no change. Barriers for electrons failed the same check (1.6 eV off, no better than no change), and oxynitrides, the interface's own dipole and the other properties are unchecked.", "properties": {"barrier for holes": {"bar": "missed, with an error in a change of 0.63 eV, where 0.5 was allowed and predicting no change gives 1.03", "least_change_taken_as_resolved": "0.65 eV"}}, "failed": {"barrier for electrons": "an error in a change of 1.63 eV, against a bar of 0.50 and 1.60 for predicting no change"}}, "known_limit": "Against 12 measured cases on GaN and SiC, ten of this method's conduction edges were within about 0.8 eV, as often high as low. MgO's was about 3 eV too low, and that of an oxide of Al and Ti 1.5 eV too high. So a change in the barrier for electrons between insulators was no better than predicting none.", "caveats": ["By our own rule, a cell is partly crystallised if its cations' strongest Bragg peak is over half a perfect crystal's. Glassy ones have 0.15 to 0.4 of it, and some lie between.", "The hybrid's gaps of these glasses can miss those of real films by about 2 eV either way. Silica's is 9.9 eV against a measured 8.9 (Afanas'ev and Stesmans, 2000), and MgO's barriers on GaN are 2.3 eV for holes and 0.1 for electrons, against a measured 1.2 and 2.8 (Supardan and colleagues, 2019)."], "quench_ps": 14.7, "partly_crystallised": false, "density_g_cm3": 5.093, "optical_permittivity_zz": 3.782, "gap_ev": {"r2scan": 2.299, "hse06": 3.364, "dielectric_dependent_pbe0": 4.229, "dielectric_dependent_pbe0_with_vibrations": 3.935}, "cations": {"Ga": {"anions_around": 4.149, "median_bond_angstrom": 1.89}, "La": {"anions_around": 6.4, "median_bond_angstrom": 2.531}}, "largest_force_left_ev_angstrom": 0.013, "structure_from_learned_potential": {"lattice_angstrom": [[11.822, 0.0, 0.0], [0.0, 11.822, 0.0], [0.0, 0.0, 11.822]], "sites_fractional": [["La", 0.526, 0.4924, 0.173], ["O", 0.8996, 0.7257, 0.5954], ["N", 0.1493, 0.2407, 0.2031], ["O", 0.4902, 0.5629, 0.3925], ["O", 0.8545, 0.9371, 0.4394], ["O", 0.3765, 0.776, 0.4907], ["O", 0.8937, 0.4685, 0.2172], ["Ga", 0.1387, 0.2852, 0.5899], ["N", 0.0958, 0.5995, 0.6919], ["La", 0.0867, 0.658, 0.9203], ["O", 0.8542, 0.2171, 0.5791], ["N", 0.5551, 0.0427, 0.1793], ["N", 0.5811, 0.5042, 0.7332], ["N", 0.96, 0.514, 0.8665], ["Ga", 0.719, 0.034, 0.1853], ["O", 0.4739, 0.9786, 0.4451], ["Ga", 0.4668, 0.8391, 0.378], ["Ga", 0.5098, 0.9443, 0.0546], ["La", 0.6498, 0.3171, 0.8452], ["Ga", 0.6721, 0.2518, 0.3257], ["O", 0.3507, 0.3946, 0.0681], ["Ga", 0.3734, 0.8195, 0.8387], ["Ga", 0.1495, 0.033, 0.6875], ["Ga", 0.5238, 0.2249, 0.5477], ["Ga", 0.3699, 0.5699, 0.9726], ["Ga", 0.4494, 0.4377, 0.6784], ["Ga", 0.2695, 0.0273, 0.9493], ["O", 0.5157, 0.239, 0.9795], ["O", 0.5895, 0.9507, 0.9234], ["Ga", 0.3717, 0.7875, 0.12], ["Ga", 0.3592, 0.2049, 0.7198], ["Ga", 0.8369, 0.608, 0.191], ["O", 0.2909, 0.0682, 0.3553], ["O", 0.1897, 0.015, 0.0955], ["Ga", 0.9134, 0.377, 0.9309], ["Ga", 0.8953, 0.8912, 0.5805], ["Ga", 0.1048, 0.8989, 0.1509], ["O", 0.0261, 0.8422, 0.0283], ["O", 0.9678, 0.2959, 0.3299], ["O", 0.255, 0.9694, 0.59], ["Ga", 0.8117, 0.8096, 0.7933], ["O", 0.609, 0.7876, 0.3609], ["Ga", 0.8199, 0.5817, 0.9225], ["N", 0.3644, 0.8962, 0.9888], ["Ga", 0.6589, 0.7737, 0.2076], ["O", 0.6515, 0.1147, 0.7992], ["Ga", 0.0266, 0.358, 0.1925], ["N", 0.731, 0.6669, 0.8103], ["O", 0.3993, 0.3344, 0.8061], ["N", 0.3307, 0.6343, 0.1154], ["Ga", 0.0064, 0.9433, 0.8985], ["Ga", 0.5771, 0.6104, 0.8542], ["O", 0.1511, 0.7685, 0.2286], ["Ga", 0.4436, 0.087, 0.3147], ["Ga", 0.8909, 0.8634, 0.3084], ["O", 0.4014, 0.1996, 0.1998], ["O", 0.984, 0.7967, 0.802], ["O", 0.8889, 0.7067, 0.3261], ["O", 0.0005, 0.0717, 0.9984], ["Ga", 0.2491, 0.6045, 0.729], ["O", 0.7683, 0.134, 0.2945], ["O", 0.0579, 0.8713, 0.5708], ["Ga", 0.3669, 0.285, 0.9529], ["Ga", 0.2054, 0.1972, 0.3485], ["O", 0.9977, 0.0678, 0.6734], ["O", 0.7192, 0.6143, 0.5138], ["O", 0.3593, 0.5602, 0.6254], ["O", 0.6316, 0.2984, 0.6288], ["Ga", 0.3729, 0.62, 0.4788], ["Ga", 0.987, 0.4818, 0.7078], ["La", 0.9312, 0.1258, 0.423], ["O", 0.242, 0.7552, 0.7832], ["O", 0.2434, 0.1892, 0.9729], ["O", 0.4679, 0.1078, 0.6398], ["O", 0.6161, 0.314, 0.1959], ["Ga", 0.8587, 0.8285, 0.0478], ["O", 0.7416, 0.3622, 0.4154], ["O", 0.024, 0.9472, 0.2804], ["Ga", 0.8743, 0.6421, 0.4703], ["O", 0.1311, 0.4855, 0.2392], ["Ga", 0.4086, 0.9647, 0.59], ["N", 0.8533, 0.2404, 0.8533], ["O", 0.7493, 0.1112, 0.0455], ["Ga", 0.8823, 0.4179, 0.363], ["O", 0.3643, 0.8544, 0.2631], ["O", 0.5381, 0.7977, 0.1131], ["O", 0.293, 0.3398, 0.3435], ["Ga", 0.6296, 0.6292, 0.3888], ["O", 0.7599, 0.4396, 0.9588], ["Ga", 0.2125, 0.6248, 0.2238], ["O", 0.944, 0.5079, 0.4676], ["N", 0.681, 0.6139, 0.2343], ["Ga", 0.7117, 0.5744, 0.6705], ["N", 0.8644, 0.6708, 0.0484], ["O", 0.3813, 0.0931, 0.8396], ["Ga", 0.9287, 0.2009, 0.7205], ["O", 0.5252, 0.5203, 0.98], ["O", 0.1175, 0.178, 0.4745], ["N", 0.9836, 0.2964, 0.0514], ["O", 0.8229, 0.4593, 0.6639], ["N", 0.8379, 0.9165, 0.9145], ["O", 0.5442, 0.1936, 0.3984], ["O", 0.4029, 0.3143, 0.5929], ["O", 0.0251, 0.3285, 0.6903], ["Ga", 0.5379, 0.1962, 0.1232], ["Ga", 0.291, 0.3116, 0.185], ["Ga", 0.52, 0.0299, 0.7973], ["Ga", 0.8869, 0.1771, 0.0006], ["O", 0.2108, 0.1843, 0.688], ["Ga", 0.1914, 0.4534, 0.3879], ["O", 0.1701, 0.42, 0.532], ["N", 0.7826, 0.883, 0.1856], ["Ga", 0.1148, 0.1637, 0.0677], ["O", 0.1526, 0.983, 0.8407], ["O", 0.2552, 0.5373, 0.8744], ["La", 0.204, 0.8903, 0.4083], ["Ga", 0.7674, 0.3428, 0.5733], ["Ga", 0.7261, 0.0285, 0.9053], ["O", 0.2503, 0.6014, 0.3817], ["O", 0.4591, 0.8984, 0.7259], ["Ga", 0.0475, 0.7433, 0.662], ["O", 0.4453, 0.6876, 0.8776], ["O", 0.7842, 0.9092, 0.681]]}, "structure_after_r2scan": {"lattice_angstrom": [[12.07, -0.33, -0.022], [-0.33, 11.839, -0.013], [-0.022, -0.013, 11.598]], "sites_fractional": [["La", 0.5207, 0.4897, 0.1773], ["O", 0.9047, 0.7441, 0.5933], ["N", 0.1487, 0.2285, 0.2031], ["O", 0.4866, 0.5657, 0.4026], ["O", 0.8701, 0.9501, 0.4459], ["O", 0.3777, 0.7799, 0.4955], ["O", 0.8914, 0.4837, 0.219], ["Ga", 0.1376, 0.2807, 0.5964], ["N", 0.0927, 0.6047, 0.69], ["La", 0.0851, 0.6605, 0.9209], ["O", 0.8519, 0.2163, 0.578], ["N", 0.5562, 0.049, 0.1757], ["N", 0.5747, 0.4982, 0.7336], ["N", 0.9538, 0.5206, 0.8646], ["Ga", 0.7172, 0.0374, 0.1819], ["O", 0.4747, 0.9822, 0.4387], ["Ga", 0.4669, 0.8399, 0.3762], ["Ga", 0.5123, 0.9463, 0.0513], ["La", 0.6541, 0.3133, 0.8377], ["Ga", 0.6772, 0.2579, 0.3194], ["O", 0.3483, 0.3901, 0.0643], ["Ga", 0.3795, 0.8143, 0.8361], ["Ga", 0.1425, 0.0194, 0.6794], ["Ga", 0.5232, 0.2265, 0.5431], ["Ga", 0.3662, 0.567, 0.9724], ["Ga", 0.4405, 0.4345, 0.6784], ["Ga", 0.2741, 0.0155, 0.9422], ["O", 0.5143, 0.241, 0.9718], ["O", 0.592, 0.9524, 0.9195], ["Ga", 0.374, 0.7857, 0.119], ["Ga", 0.3547, 0.1951, 0.7117], ["Ga", 0.8238, 0.6118, 0.1949], ["O", 0.2939, 0.0698, 0.3541], ["O", 0.1952, 0.9942, 0.0942], ["Ga", 0.9051, 0.3837, 0.9355], ["Ga", 0.9079, 0.9175, 0.5956], ["Ga", 0.1028, 0.8819, 0.1542], ["O", 0.0168, 0.8393, 0.0305], ["O", 0.9871, 0.3172, 0.3399], ["O", 0.2623, 0.9727, 0.5863], ["Ga", 0.8097, 0.8079, 0.791], ["O", 0.6052, 0.7914, 0.3661], ["Ga", 0.8163, 0.5847, 0.9204], ["N", 0.3688, 0.8925, 0.9859], ["Ga", 0.6561, 0.7767, 0.2101], ["O", 0.6551, 0.114, 0.7924], ["Ga", 0.0395, 0.3502, 0.191], ["N", 0.728, 0.6642, 0.8079], ["O", 0.3858, 0.3297, 0.8001], ["N", 0.3325, 0.6318, 0.1172], ["Ga", 0.0043, 0.9416, 0.9005], ["Ga", 0.5736, 0.6082, 0.8537], ["O", 0.1501, 0.7555, 0.2279], ["Ga", 0.4456, 0.0882, 0.3109], ["Ga", 0.8887, 0.8701, 0.3135], ["O", 0.4035, 0.1995, 0.195], ["O", 0.9799, 0.7954, 0.8058], ["O", 0.8794, 0.7141, 0.3291], ["O", 0.0057, 0.0733, 0.0014], ["Ga", 0.2434, 0.6039, 0.7288], ["O", 0.7689, 0.1426, 0.29], ["O", 0.0685, 0.8876, 0.5905], ["Ga", 0.3682, 0.2804, 0.9494], ["Ga", 0.2087, 0.1923, 0.3535], ["O", 0.9887, 0.0644, 0.6745], ["O", 0.7188, 0.6146, 0.5169], ["O", 0.356, 0.5588, 0.6318], ["O", 0.6342, 0.2984, 0.6229], ["Ga", 0.3725, 0.623, 0.4853], ["Ga", 0.9826, 0.4828, 0.7033], ["La", 0.928, 0.1401, 0.4168], ["O", 0.2442, 0.7545, 0.7844], ["O", 0.2518, 0.1745, 0.9773], ["O", 0.4675, 0.108, 0.6364], ["O", 0.6183, 0.3198, 0.1906], ["Ga", 0.8508, 0.8321, 0.0495], ["O", 0.7564, 0.3628, 0.4107], ["O", 0.0311, 0.9378, 0.2833], ["Ga", 0.8702, 0.6505, 0.4754], ["O", 0.1373, 0.4772, 0.2383], ["Ga", 0.4109, 0.9593, 0.5859], ["N", 0.8542, 0.2392, 0.8555], ["O", 0.7576, 0.1081, 0.0417], ["Ga", 0.8964, 0.4324, 0.3634], ["O", 0.3622, 0.8528, 0.2636], ["O", 0.5372, 0.8034, 0.1165], ["O", 0.2935, 0.337, 0.3411], ["Ga", 0.6249, 0.6351, 0.3956], ["O", 0.756, 0.4398, 0.9544], ["Ga", 0.2168, 0.6196, 0.2253], ["O", 0.9422, 0.5214, 0.482], ["N", 0.6713, 0.6182, 0.2386], ["Ga", 0.7069, 0.5656, 0.6718], ["N", 0.8444, 0.6761, 0.0504], ["O", 0.3824, 0.086, 0.8342], ["Ga", 0.925, 0.2001, 0.7208], ["O", 0.5189, 0.5241, 0.9844], ["O", 0.1154, 0.1725, 0.4756], ["N", 0.9734, 0.3093, 0.0551], ["O", 0.8176, 0.4558, 0.6692], ["N", 0.8384, 0.9189, 0.913], ["O", 0.5476, 0.1987, 0.3916], ["O", 0.4039, 0.3094, 0.5855], ["O", 0.0238, 0.3294, 0.6899], ["Ga", 0.5383, 0.1997, 0.1183], ["Ga", 0.2918, 0.3013, 0.1812], ["Ga", 0.5213, 0.0314, 0.794], ["Ga", 0.8975, 0.1781, 0.0021], ["O", 0.2053, 0.1757, 0.6891], ["Ga", 0.196, 0.4461, 0.3892], ["O", 0.1765, 0.415, 0.5367], ["N", 0.7798, 0.8896, 0.1902], ["Ga", 0.1312, 0.1347, 0.0756], ["O", 0.1488, 0.978, 0.8391], ["O", 0.2472, 0.5375, 0.8763], ["La", 0.2071, 0.8927, 0.4072], ["Ga", 0.7703, 0.3403, 0.5696], ["Ga", 0.7315, 0.0287, 0.8968], ["O", 0.2542, 0.5967, 0.3842], ["O", 0.4627, 0.8963, 0.7218], ["Ga", 0.0443, 0.7471, 0.665], ["O", 0.4454, 0.6833, 0.8718], ["O", 0.7842, 0.9113, 0.682]]}, "run_times": ["r²SCAN and HSE06 on the channel's crystal in our DFT code (8 atoms): 8 s on 16 vCPUs (Intel Xeon).", "melt, quench and vibrations of the glass with PET-MAD, 6 runs (123 atoms): 1,243 to 2,451 s each on 4 vCPUs (AMD EPYC, Intel Xeon).", "r²SCAN relaxation of the glass in our DFT code, 6 runs (123 atoms): 199 to 1,903 s each on 16 vCPUs (AMD EPYC, Intel Xeon).", "levels of the glass in our DFT code, once with HSE06 and twice with dielectric-dependent PBE0, 6 runs (123 atoms): 546 to 1,422 s each on 16 vCPUs (AMD EPYC, Intel Xeon).", "melt and quench of the insulator on the channel with PET-MAD, 10 runs (297 atoms): 758 to 3,439 s each on 16 vCPUs (AMD EPYC, Intel Xeon).", "r²SCAN relaxation of the stack in our DFT code, 10 runs (393 atoms): 201 to 845 s each on 16 vCPUs (AMD EPYC, Intel Xeon)."]}